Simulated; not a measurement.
{"formula": "BiIrO4", "space_group": "P2_1/c", "property": "plasma frequency and Fermi velocity", "method": {"name": "r²SCAN", "program": "The DFT code and BoltzTraP2 26.3.1", "known_error": "In our tests on 28 metals, its plasma frequencies missed the measured ones by 13% in the median and were mostly too high, most of all in the magnets Fe and FeSn, at 1.7 and 2.6 times the measured."}, "notes": ["BoltzTraP2 interpolated the bands from 516 irreducible k-points. The sums over the Fermi surface are at 300 K, without spin–orbit coupling. The plasma frequency is Drude's, unscreened. All electrons are taken to have one mean free path λ, which isn't calculated. Correlations that make electrons heavier are left out.", "These are the figures of the magnetic order that is given, and can change much with that order.", "The remaining notes are on the crystal's structure and ground state.", "Without a U, r²SCAN can turn an insulating oxide or halide with moments into a metal.", "The magnetic orders were compared without spin–orbit coupling, which is strong on Ir, and can change which is lowest.", "r²SCAN can give a metal moments that are too large, or that the real one lacks, and can choose the wrong order."], "caution": "The crystal's structure or ground state is in some doubt; see the notes after the results.", "structure": {"cell": {"a": 7.541, "b": 5.465, "c": 7.455, "beta": 99.46}, "sites": [["Bi", "4e", 0.1668, 0.2228, 0.3864], ["Ir", "4e", 0.3383, 0.7321, 0.2013], ["O", "4e", 0.1145, 0.5384, 0.1836], ["O", "4e", 0.1897, 0.0113, 0.1268], ["O", "4e", 0.3381, 0.633, 0.9483], ["O", "4e", 0.4367, 0.092, 0.7993]], "relaxed_in": "r²SCAN", "starting_structure": "a calculated one from the Alexandria database"}, "values": {"plasma_frequency_eV": 1.12, "rms_fermi_velocity_1e5_m_per_s": 1.19, "resistivity_times_mean_free_path_1e-16_ohm_m2": 53.3, "lowest_plasma_frequency_eV": 0.9, "highest_plasma_frequency_eV": 1.42, "resistivity_times_mean_free_path_along_best_axis_1e-16_ohm_m2": 35.6, "resistivity_times_mean_free_path_along_worst_axis_1e-16_ohm_m2": 75.3}, "ground_state": {"method": "r²SCAN", "program": "dft", "energy_above_hull_meV_per_atom": 28, "magnetic_order": "antiferromagnetic", "kind_of_order_is_decided_in_this_method": false}, "notes_on_the_results": {"notes": ["The plasma frequency is 1.42 eV along b, 0.96 at 3° from c and 0.90 at 3° from the normal to the bc plane, with a root mean square of 1.12.", "The resistivity times λ is 35.6 × 10⁻¹⁶ Ω m² along b, 67.0 at 25° from the normal to the ab plane and 75.3 at 25° from a, with a harmonic mean of 53.3.", "The remaining notes are on the crystal's structure and ground state.", "The magnetic order is undecided, since the lowest states are too close to rank with confidence.", "Spin–orbit coupling takes the ground state's largest spin moment from 0.40 to 0.19 μB."]}, "run_times": {"this_property": ["r²SCAN single point with band energies, 5 runs (24 atoms, 336 k-points, spin-polarised): from 1.9 min (bands at 78 k-points) to 3.9 min (bands at 516 k-points) on 16 vCPUs (AMD EPYC), summing to 14 min.", "BoltzTraP2, band interpolation and Boltzmann transport, 3 runs (24 atoms, 16 bands): from 4 s (78 irreducible k-points) to 6 s (516 irreducible k-points) on 4 vCPUs (AMD EPYC), summing to 14 s.", "Together these used 3.7 vCPU-hours."]}}